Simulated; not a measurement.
{"formula": "Na2Ni(CO3)(PO4)", "space_group": "P1", "property": "relaxed structure and formation energy", "method": {"name": "r²SCAN+U (U = 2.4 eV on Ni)", "program": "dft", "known_error": "On oxides and halides with a U in our tests, it missed measured formation enthalpies by 0.03 eV per atom and volumes by 1% on average. Its competing phases and elements may have used any of our builds. Put on one zero, their energies agreed within 0.13 meV per atom in nine of ten, but about one magnetic run in fifty ended in another state."}, "notes": ["A learned potential took the relaxation's first steps, and DFT finished it. No distortion of lower symmetry was looked for, except any that an order of spins or orbitals brings, so the crystal may be unstable against one.", "The hull is built from a list of measured and predicted phases of these elements, in the same method. Most of those were relaxed by a learned potential and then loosely by DFT, which in a few left the potential's cell as it was.", "The energies of the metals with a U, and of O₂, F₂ and Cl₂, each have a shift that is fitted to measured formation enthalpies.", "The states at the Fermi level are averaged over about 0.1 eV.", "A label such as Na1 counts that element's sites, in the structure's order.", "The formation energy is relative to bcc Na, Ni's fitted energy, graphite, black P (measured enthalpies usually start from red P or else from white P, which lies higher) and O₂'s fitted energy.", "r²SCAN+U can choose the wrong magnetic order, or give one to a crystal that really has none."], "caution": "Some of these results are doubtful; see the notes after them.", "values": {"formation_energy_eV_per_atom": -1.924, "energy_above_hull_meV_per_atom": 59, "band_gap_eV": 0.0, "states_at_fermi_level_per_eV_per_atom": 0.15, "unenhanced_sommerfeld_coefficient_mJ_per_K2_per_mol_of_atoms": 0.35, "density_g_per_cm3": 3.02, "volume_Å3_per_atom": 11.91, "magnetic_order": "ferromagnetic", "kind_of_order_is_decided_in_this_method": false, "net_moment_μB_per_formula_unit": 1.0, "dimensions_of_bonding": 3, "is_polar": true, "nearest_neighbours_Å": {"C–O": 1.24, "P–O": 1.52, "Ni–O": 1.9, "Na–O": 2.25}, "neighbours": {"Na1 and Na2": "7 O at 2.30 to 2.81 Å", "Na3": "7 O (6 at 2.29 to 2.63 and 1 at 3.00 Å) and 3 C (1 at 2.87, 1 at 2.92 and 1 at 2.97 Å) [2 more O at 3.29 to 3.36 Å]", "Na4": "7 O at 2.25 to 2.76 Å", "Ni1": "6 O at 1.94 to 2.07 Å [NiO₆ octahedron, angles 65 to 110°]", "Ni2": "6 O at 1.90 to 2.21 Å [NiO₆ octahedron, uneven bonds, angles 63 to 114°]", "C1": "3 O (1 at 1.25, 1 at 1.28 and 1 at 1.31 Å)", "C2": "3 O (1 at 1.24, 1 at 1.29 and 1 at 1.30 Å) and 1 Na at 2.97 Å", "P1 and P2": "4 O at 1.52 to 1.56 Å", "O1, O6 and O10": "1 P at 1.52 to 1.56 Å, 1 Ni at 1.90 to 1.98 Å (P–O–Ni 129 to 142°) and 1 Na at 2.29 to 2.39 Å", "O2": "1 P at 1.55 Å, 1 Ni at 2.07 Å (P–O–Ni 133°) and 3 Na (1 at 2.40, 1 at 2.54 and 1 at 2.76 Å)", "O3 and O13": "1 P at 1.53 to 1.56 Å, 1 Ni at 1.95 to 2.02 Å (P–O–Ni 128 to 139°) and 2 Na at 2.30 to 2.50 Å", "O4": "1 C at 1.30 Å, 1 Ni at 1.94 Å (C–O–Ni 94°) and 2 Na at 2.55 and 3.00 Å", "O5": "1 C at 1.31 Å, 1 Ni at 1.97 Å (C–O–Ni 96°) and 3 Na (1 at 2.47, 1 at 2.49 and 1 at 2.53 Å)", "O7 and O8": "1 P at 1.54 to 1.55 Å, 1 Ni at 2.00 to 2.01 Å (P–O–Ni 134 to 140°) and 2 Na (1 at 2.41 to 2.45 and 1 at 2.76 to 2.81 Å)", "O9": "1 C at 1.25 Å and 3 Na (1 at 2.25 and 2 at 2.54 Å)", "O11": "1 C at 1.28 Å, 1 Ni at 2.21 Å and 3 Na (1 at 2.31, 1 at 2.32 and 1 at 2.63 Å)", "O12": "1 C at 1.29 Å, 1 Ni at 2.03 Å (C–O–Ni 90°) and 1 Na at 2.32 Å", "O14": "1 C at 1.24 Å and 2 Na at 2.30 and 2.31 Å"}, "shortest_distances_of_other_pairs_Å": {"Ni–C": 2.4, "Na–Ni": 3.0, "Na–P": 3.01, "Na–Na": 3.02}, "lowest_mixture_of_other_formulas": [{"formula": "Na4P2O7", "space_group": "P2_12_12_1", "share_of_atoms": 0.542, "formation_energy_eV_per_atom": -2.502, "structure_is_from": "the Materials Project"}, {"formula": "NiCO3", "space_group": "R-3c", "share_of_atoms": 0.417, "formation_energy_eV_per_atom": -1.506, "structure_is_from": "the Materials Project"}, {"formula": "O2", "share_of_atoms": 0.042}], "energy_above_that_mixture_meV_per_atom": 59}, "structure": {"cell": {"a": 5.024, "b": 6.431, "c": 8.85, "alpha": 88.52, "beta": 88.99, "gamma": 89.69}, "sites": [["Na", "1a", 0, 0, 0], ["Na", "1a", 0.0017, 0.4696, 0.993], ["Na", "1a", 0.0312, 0.6977, 0.3422], ["Na", "1a", 0.4852, 0.9746, 0.5122], ["Ni", "1a", 0.024, 0.248, 0.5973], ["Ni", "1a", 0.4681, 0.7395, 0.9045], ["C", "1a", 0.5307, 0.7374, 0.1813], ["C", "1a", 0.9512, 0.2406, 0.33], ["P", "1a", 0.5325, 0.2381, 0.826], ["P", "1a", 0.9484, 0.7437, 0.6771], ["O", "1a", 0.0154, 0.5551, 0.5822], ["O", "1a", 0.0197, 0.93, 0.5704], ["O", "1a", 0.0925, 0.7461, 0.8275], ["O", "1a", 0.1805, 0.2506, 0.3957], ["O", "1a", 0.3064, 0.7315, 0.1085], ["O", "1a", 0.3834, 0.2306, 0.6785], ["O", "1a", 0.4628, 0.4285, 0.9212], ["O", "1a", 0.4696, 0.0482, 0.9315], ["O", "1a", 0.5316, 0.7503, 0.3219], ["O", "1a", 0.6443, 0.7554, 0.7134], ["O", "1a", 0.7417, 0.729, 0.0975], ["O", "1a", 0.7576, 0.2453, 0.4268], ["O", "1a", 0.8393, 0.237, 0.7925], ["O", "1a", 0.9296, 0.2325, 0.1906]], "relaxed_in": "r²SCAN+U (U = 2.4 eV on Ni)", "before_relaxation": {"source": "a calculated one from the Alexandria database", "space_group": "P1", "cell": {"a": 5.142, "b": 6.584, "c": 9.012, "alpha": 88.95, "beta": 88.41, "gamma": 89.39}, "sites": [["Na", "1a", 0, 0, 0], ["Na", "1a", 0.0017, 0.4712, 0.9908], ["Na", "1a", 0.0448, 0.6932, 0.3498], ["Na", "1a", 0.5015, 0.9739, 0.5123], ["Ni", "1a", 0.0355, 0.2465, 0.6028], ["Ni", "1a", 0.4653, 0.7401, 0.9038], ["C", "1a", 0.5339, 0.7414, 0.1789], ["C", "1a", 0.968, 0.2394, 0.3283], ["P", "1a", 0.5319, 0.2383, 0.8285], ["P", "1a", 0.9634, 0.7448, 0.6773], ["O", "1a", 0.0285, 0.5538, 0.5865], ["O", "1a", 0.0427, 0.9263, 0.5729], ["O", "1a", 0.1027, 0.7465, 0.8273], ["O", "1a", 0.1948, 0.2478, 0.3879], ["O", "1a", 0.2998, 0.7356, 0.1266], ["O", "1a", 0.3942, 0.2295, 0.6795], ["O", "1a", 0.4524, 0.4275, 0.9195], ["O", "1a", 0.4578, 0.0532, 0.9304], ["O", "1a", 0.5764, 0.7548, 0.3161], ["O", "1a", 0.666, 0.7598, 0.7128], ["O", "1a", 0.7243, 0.7324, 0.0794], ["O", "1a", 0.7769, 0.2402, 0.4254], ["O", "1a", 0.8344, 0.2359, 0.7994], ["O", "1a", 0.9384, 0.2366, 0.1896]]}}, "notes_on_the_results": {"notes": ["Through their 7 O, Na1 and Na2 each share faces with 1 Na and 1 Ni, edges with 2 Na, 1 Ni and 1 P, and corners with 2 Na, 1 Ni, 3 C and 2 P. Through its 7 O, Na3 shares edges with 4 Na, 1 Ni, 2 C and 1 P, and corners with 3 Na, 3 Ni and 1 C. Through its 7 O, Na4 shares a face with 1 Ni, edges with 2 Na, 1 Ni and 1 P, and corners with 3 Na, 1 Ni, 3 C and 2 P. Through its 6 O, Ni1 shares a face with 1 Na, edges with 2 Na and 1 C, and corners with 3 Na and 4 P. Through its 6 O, Ni2 shares faces with 2 Na, edges with 2 Na and 1 C, and corners with 3 Na and 4 P. Through its 3 O, C1 shares edges with 2 Na and 1 Ni, and corners with 5 Na. Through its 3 O, C2 shares an edge with 1 Ni, and corners with 5 Na. Through its 4 O, each P shares edges with 2 Na, and corners with 3 Na and 4 Ni.", "Another structure of this formula, one from the Materials Project in space group P2_1/m, lies 22 meV per atom below the crystal. That structure has a formation energy of −1.946 eV per atom and 12.0 Å³ per atom, and is listed with 24 atoms in its primitive cell. On its own mesh of k-points, that structure's gap is 0.3 eV in r²SCAN+U (a full calculation may find another magnetic order, and a gap that differs by about 1 eV).", "The magnetic order is undecided, since the lowest states are too close to rank with confidence.", "Occupations of the d shells' natural orbitals, out of 1 for each spin, with U = 2.4 eV on Ni: Ni1, majority 1.00 × 3, 0.96, 0.77 and minority 1.00 × 3, 0.23, 0.18; Ni2, majority 1.00 × 3, 0.99, 0.79 and minority 1.00 × 3, 0.23, 0.16.", "The electrons with a U may settle in several states, and this is the lowest that a search found in this cell.", "Its Fermi level lies about 0.5 eV below a gap of about 2.3 eV, with 2 holes between them for every 24 atoms.", "The crystal comes out as a metal with its U, which suits insulators: a U favours moments, and an order of charges or orbitals that would open a gap can be missed."]}, "run_times": {"relaxation_and_ground_state": ["The learned potential PET-OMat, first guess at the structure, which DFT may not use (24 atoms): 9 s on 4 vCPUs (AMD EPYC).", "r²SCAN+U single point, 29 runs: from 15 s (24 atoms, 96 k-points, light settings) to 2.6 min (96 atoms, 24 k-points, spin-polarised, light settings) on 16 vCPUs, summing to 30 min.", "r²SCAN+U single point, 2 runs (24 atoms, 18 k-points, spin-polarised, light settings): 15 to 18 s each on 4 vCPUs (AMD EPYC).", "r²SCAN+U search for the lowest filling of the orbitals, 2 runs (24 atoms, 12 k-points, spin-polarised, light settings): 22 to 91 s each on 4 vCPUs (AMD EPYC).", "r²SCAN+U relaxation, 4 runs (spin-polarised): from 2.4 min (48 atoms, 36 k-points, 9 steps) to 4.6 min (48 atoms, 72 k-points, 10 steps) on 16 vCPUs (Intel Xeon), summing to 13 min.", "r²SCAN+U single point with band energies, 2 runs (24 atoms, 300 k-points, spin-polarised): 1.9 min (bands at 44 k-points) and 4.2 min (bands at 384 k-points) on 16 vCPUs (Intel Xeon).", "Together these used 13 vCPU-hours."]}}